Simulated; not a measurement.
{"formula": "K6Pd3Br4Cl8", "space_group": "Amm2", "property": "electric field gradients and quadrupole couplings", "method": {"name": "r²SCAN+rVV10", "program": "dft", "known_error": "In our tests on 74 crystals, 83 quadrupole couplings of various elements lay typically 10% from the measured ones, and within 25% four times in five, though small ones can be far off."}, "notes": ["The gradients are for atoms at rest. Vzz is the tensor's principal value of largest size. A coupling is the size of eQVzz/h, for the isotope's tabulated quadrupole moment Q (Stone, IAEA, INDC(NDS)-0833, 2021). A site's number counts its element's sites in the structure's order.", "The remaining notes are on the crystal's structure and ground state.", "In our tests on compounds of Rh, Ir, Pd, Pt or Au with oxygen or a halogen, the gap in r²SCAN+rVV10 was typically 30 to 50% narrower than HSE06's, which may itself be too wide."], "caution": "Some of these results are doubtful; see the notes after them.", "structure": {"cell": {"a": 4.079, "b": 31.262, "c": 9.664}, "sites": [["K", "4d", 0, 0.084, 0.001], ["K", "4d", 0, 0.0862, 0.5], ["K", "4d", 0, 0.2452, 0.4931], ["Pd", "2b", 0.5, 0, 0.2514], ["Pd", "4e", 0.5, 0.1675, 0.7482], ["Br", "2b", 0.5, 0, -0.003], ["Br", "2b", 0.5, 0, 0.5051], ["Br", "4e", 0.5, 0.1686, 1.0006], ["Cl", "4e", 0.5, 0.0742, 0.2512], ["Cl", "4e", 0.5, 0.0935, 0.7508], ["Cl", "4e", 0.5, 0.1663, 0.5065], ["Cl", "4e", 0.5, 0.2415, 0.745]], "relaxed_in": "r²SCAN+rVV10", "starting_structure": "a calculated one from the Materials Project"}, "values": {"sites": {"K1": {"Vzz_1e21_V_per_m2": 0.38, "asymmetry": 0.58, "isotope": "39K", "quadrupole_coupling_size_MHz": 0.549, "highest_NQR_line_MHz": 0.289}, "K2": {"Vzz_1e21_V_per_m2": 0.49, "asymmetry": 0.46, "isotope": "39K", "quadrupole_coupling_size_MHz": 0.708, "highest_NQR_line_MHz": 0.366}, "K3": {"Vzz_1e21_V_per_m2": 0.47, "asymmetry": 0.63, "isotope": "39K", "quadrupole_coupling_size_MHz": 0.679, "highest_NQR_line_MHz": 0.361}, "Pd1": {"Vzz_1e21_V_per_m2": null}, "Pd2": {"Vzz_1e21_V_per_m2": null}, "Br1": {"Vzz_1e21_V_per_m2": 37.0, "asymmetry": 0.06, "isotope": "79Br", "quadrupole_coupling_size_MHz": 276, "highest_NQR_line_MHz": 138}, "Br2": {"Vzz_1e21_V_per_m2": 38.3, "asymmetry": 0.05, "isotope": "79Br", "quadrupole_coupling_size_MHz": 286, "highest_NQR_line_MHz": 143}, "Br3": {"Vzz_1e21_V_per_m2": 39.4, "asymmetry": 0.06, "isotope": "79Br", "quadrupole_coupling_size_MHz": 294, "highest_NQR_line_MHz": 147}, "Cl1": {"Vzz_1e21_V_per_m2": 17.0, "asymmetry": 0.13, "Vzz_axis": "along b (towards a neighbouring Pd)", "isotope": "35Cl", "quadrupole_coupling_size_MHz": 33.6, "highest_NQR_line_MHz": 16.8}, "Cl2": {"Vzz_1e21_V_per_m2": 17.3, "asymmetry": 0.13, "Vzz_axis": "along b (towards a neighbouring Pd)", "isotope": "35Cl", "quadrupole_coupling_size_MHz": 34.1, "highest_NQR_line_MHz": 17.1}, "Cl3": {"Vzz_1e21_V_per_m2": 16.6, "asymmetry": 0.11, "Vzz_axis": "along c (towards a neighbouring Pd)", "isotope": "35Cl", "quadrupole_coupling_size_MHz": 32.8, "highest_NQR_line_MHz": 16.4}, "Cl4": {"Vzz_1e21_V_per_m2": 17.0, "asymmetry": 0.13, "Vzz_axis": "along b (towards a neighbouring Pd)", "isotope": "35Cl", "quadrupole_coupling_size_MHz": 33.7, "highest_NQR_line_MHz": 16.9}}}, "ground_state": {"method": "r²SCAN+rVV10", "program": "dft", "energy_above_hull_meV_per_atom": 1, "magnetic_order": "none"}, "notes_on_the_results": {"notes": ["In 10²¹ V/m², Vzz comes out as −18.5 (asymmetry 0.02) at Pd1 and −18.2 (asymmetry 0.00) at Pd2. That isn't given as a value, since it's what is left of large parts that cancel, on which our codes have disagreed.", "By Löwdin's projections, Cl1's p orbital along the axis of Vzz holds 1.66 electrons, and the two across it 1.95 each on average; Cl2's p orbital along the axis of Vzz holds 1.65 electrons, and the two across it 1.95 each on average; Cl4's p orbital along the axis of Vzz holds 1.66 electrons, and the two across it 1.95 each on average. These counts move charge from anions to cations, so they compare only between sites with like neighbours, and to about 0.03 electron. In our tests such counts followed large changes of a gradient, but not always those of about 10%."]}, "run_times": {"this_property": ["r²SCAN+rVV10 single point with electric field gradients (21 atoms, 64 k-points): 27 s on 16 vCPUs (Intel Xeon).", "r²SCAN+rVV10 single point (21 atoms, 64 k-points): 24 s on 16 vCPUs (Intel Xeon).", "Together these used 14 vCPU-minutes."]}}